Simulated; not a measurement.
{"formula": "Ba2CuZn3", "space_group": "Fmmm", "property": "plasma frequency and Fermi velocity", "method": {"name": "r²SCAN", "program": "The DFT code and BoltzTraP2 26.3.1", "known_error": "In our tests on 28 metals, its plasma frequencies missed the measured ones by 13% in the median and were mostly too high, most of all in the magnets Fe and FeSn, at 1.7 and 2.6 times the measured."}, "notes": ["BoltzTraP2 interpolated the bands from 5267 irreducible k-points. The sums over the Fermi surface are at 300 K, without spin–orbit coupling. The plasma frequency is Drude's, unscreened. All electrons are taken to have one mean free path λ, which isn't calculated. Correlations that make electrons heavier are left out."], "values": {"plasma_frequency_eV": 4.13, "rms_fermi_velocity_1e5_m_per_s": 5.6, "resistivity_times_mean_free_path_1e-16_ohm_m2": 17.7, "lowest_plasma_frequency_eV": 3.8, "highest_plasma_frequency_eV": 4.36, "resistivity_times_mean_free_path_along_best_axis_1e-16_ohm_m2": 17.0, "resistivity_times_mean_free_path_along_worst_axis_1e-16_ohm_m2": 18.1}, "structure": {"cell": {"a": 9.163, "b": 9.069, "c": 15.78}, "sites": [["Ba", "8f", 0.25, 0.25, 0.25], ["Ba", "8g", 0.2483, 0, 0], ["Cu", "8i", 0, 0, 0.1672], ["Zn", "8i", 0, 0, 0.3296], ["Zn", "16m", 0, 0.2443, 0.0851]], "relaxed_in": "r²SCAN", "starting_structure": "a calculated one from the Alexandria database"}, "ground_state": {"method": "r²SCAN", "program": "dft", "energy_above_hull_meV_per_atom": 49, "magnetic_order": "none"}, "notes_on_the_results": {"notes": ["The plasma frequency is 4.36 eV along c, 4.23 along b and 3.80 along a, with a root mean square of 4.13. On their own k-mesh, these sums have 0.57 states per eV and atom at the Fermi level.", "The resistivity times λ is 17.0 × 10⁻¹⁶ Ω m² along c, 17.9 along b and 18.1 along a, with a harmonic mean of 17.7."]}, "run_times": {"this_property": ["r²SCAN single point with band energies, 15 runs (12 atoms, 147 k-points): from 10 s (bands at 45 k-points) to 88 s (bands at 1,317 k-points) on 16 vCPUs (AMD EPYC), summing to 11 min.", "BoltzTraP2, band interpolation and Boltzmann transport, 5 runs (12 atoms, 8 bands): from 5 s (45 irreducible k-points) to 34 s (1,875 irreducible k-points) on 4 vCPUs (AMD EPYC), summing to 65 s.", "BoltzTraP2, band interpolation and Boltzmann transport (12 atoms, 8 bands, 5,267 irreducible k-points): 3.2 min on 32 vCPUs (AMD EPYC).", "Together these used 4.7 vCPU-hours."]}}